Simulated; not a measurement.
{"material": "amorphous Ge₀.₈B₀.₂O₁.₉ on 4H-SiC", "family": "amorphous insulators on GaN and silicon carbide", "design": {"channel": "4H-SiC", "host": "Ge", "guest": "B", "share": 0.2, "nitrogen": 0}, "what": "one periodic stack of amorphous Ge₀.₈B₀.₂O₁.₉ and 4H-SiC(0001), with two interfaces", "formula": "B8C120Ge32H24O88Si120", "method": "Quenched from the melt with the learned potential PET-MAD, and partly relaxed in r²SCAN with the channel's inner planes held. The barriers use this stack's line-up, HSE06 edges for the channel, and dielectric-dependent PBE0 edges for the vibrating glass. The channel is two mirrored halves, whose backs are capped with hydrogen and face each other across a gap.", "check_against_measurements": {"summary": "Barriers for holes were compared with 18 photoemission values from three groups, mostly of simple oxides on GaN. A change of insulator within one group's values was 0.63 eV off, against 1.03 eV for predicting no change, but among the metal oxides alone it was hardly better than predicting no change. Barriers for electrons failed the same check (1.6 eV off, no better than no change), and oxynitrides, the interface's own dipole and the other properties are unchecked.", "properties": {"barrier for holes": {"bar": "missed, with an error in a change of 0.63 eV, where 0.5 was allowed and predicting no change gives 1.03", "least_change_taken_as_resolved": "0.65 eV"}}, "failed": {"barrier for electrons": "an error in a change of 1.63 eV, against a bar of 0.50 and 1.60 for predicting no change"}}, "known_limit": "Against 12 measured cases on GaN and SiC, ten of this method's conduction edges were within about 0.8 eV, as often high as low. MgO's was about 3 eV too low, and that of an oxide of Al and Ti 1.5 eV too high. So a change in the barrier for electrons between insulators was no better than predicting none.", "caveats": ["By our own rule, a cell is partly crystallised if its cations' strongest Bragg peak is over half a perfect crystal's. Glassy ones have 0.15 to 0.4 of it, and some lie between.", "The hybrid's gaps of these glasses can miss those of real films by about 2 eV either way. Silica's is 9.9 eV against a measured 8.9 (Afanas'ev and Stesmans, 2000), and MgO's barriers on GaN are 2.3 eV for holes and 0.1 for electrons, against a measured 1.2 and 2.8 (Supardan and colleagues, 2019)."], "quench_ps": 13.8, "partly_crystallised": false, "strongest_bragg_peak_of_the_cations": 0.169, "barriers_ev": {"electrons": 0.442, "holes": 3.75}, "r2scan_gap_at_one_k_point_ev": 1.929, "largest_force_left_ev_angstrom": 0.121, "structure_from_learned_potential": {"lattice_angstrom": [[9.228, 5.328, 0.0], [-9.228, 5.328, 0.0], [0.0, 0.0, 48.457]], "sites_fractional": [["Si", 0.005, 0.5004, 0.5651], ["Si", 0.1688, 0.8345, 0.5646], ["Si", 0.001, 0.0016, 0.566], ["Si", 0.1724, 0.3336, 0.567], ["Si", 0.3361, 0.6755, 0.5663], ["Si", 0.3413, 0.1651, 0.5665], ["Si", 0.5028, 0.5076, 0.5659], ["Si", 0.6705, 0.8355, 0.5637], ["Si", 0.5063, 0.0058, 0.5643], ["Si", 0.6704, 0.3397, 0.5657], ["Si", 0.8365, 0.6661, 0.5657], ["Si", 0.8367, 0.168, 0.565], ["C", 0.1686, 0.668, 0.552], ["C", 0.3367, 0.9999, 0.5516], ["C", 0.1719, 0.1667, 0.554], ["C", 0.3347, 0.5051, 0.5537], ["C", 0.5037, 0.8367, 0.5522], ["C", 0.5027, 0.3383, 0.5532], ["C", 0.6707, 0.6684, 0.5522], ["C", 0.8367, 0.0026, 0.5514], ["C", 0.6723, 0.1739, 0.5524], ["C", 0.8377, 0.5014, 0.5524], ["C", 0.0012, 0.8351, 0.5531], ["C", 0.0051, 0.3334, 0.553], ["Si", 0.1671, 0.6667, 0.5135], ["Si", 0.3336, 1.0, 0.5134], ["Si", 0.1676, 0.1666, 0.5144], ["Si", 0.3332, 0.5008, 0.5142], ["Si", 0.5001, 0.8336, 0.5135], ["Si", 0.5002, 0.3342, 0.514], ["Si", 0.6673, 0.6666, 0.5135], ["Si", 0.834, 0.0005, 0.5132], ["Si", 0.6677, 0.1683, 0.5135], ["Si", 0.8338, 0.5, 0.5136], ["Si", 0.9999, 0.8337, 0.5139], ["Si", 0.0011, 0.3332, 0.5139], ["C", 0.1667, 0.5, 0.5007], ["C", 0.3333, 0.8333, 0.5007], ["C", 0.1667, 1.0, 0.5007], ["C", 0.3333, 0.3333, 0.5007], ["C", 0.5, 0.6667, 0.5007], ["C", 0.5, 0.1667, 0.5007], ["C", 0.6667, 0.5, 0.5007], ["C", 0.8333, 0.8333, 0.5007], ["C", 0.6667, 1.0, 0.5007], ["C", 0.8333, 0.3333, 0.5007], ["C", 0.0, 0.6667, 0.5007], ["C", 0.0, 0.1667, 0.5007], ["Si", 0.1667, 0.5, 0.4616], ["Si", 0.3333, 0.8333, 0.4616], ["Si", 0.1667, 1.0, 0.4616], ["Si", 0.3333, 0.3333, 0.4616], ["Si", 0.5, 0.6667, 0.4616], ["Si", 0.5, 0.1667, 0.4616], ["Si", 0.6667, 0.5, 0.4616], ["Si", 0.8333, 0.8333, 0.4616], ["Si", 0.6667, 1.0, 0.4616], ["Si", 0.8333, 0.3333, 0.4616], ["Si", 0.0, 0.6667, 0.4616], ["Si", 0.0, 0.1667, 0.4616], ["C", 0.1667, 0.6667, 0.4486], ["C", 0.3333, 0.0, 0.4486], ["C", 0.1667, 0.1667, 0.4486], ["C", 0.3333, 0.5, 0.4486], ["C", 0.5, 0.8333, 0.4486], ["C", 0.5, 0.3333, 0.4486], ["C", 0.6667, 0.6667, 0.4486], ["C", 0.8333, 0.0, 0.4486], ["C", 0.6667, 0.1667, 0.4486], ["C", 0.8333, 0.5, 0.4486], ["C", 0.0, 0.8333, 0.4486], ["C", 0.0, 0.3333, 0.4486], ["Si", 0.1667, 0.6667, 0.4096], ["Si", 0.3333, 0.0, 0.4096], ["Si", 0.1667, 0.1667, 0.4096], ["Si", 0.3333, 0.5, 0.4096], ["Si", 0.5, 0.8333, 0.4096], ["Si", 0.5, 0.3333, 0.4096], ["Si", 0.6667, 0.6667, 0.4096], ["Si", 0.8333, 0.0, 0.4096], ["Si", 0.6667, 0.1667, 0.4096], ["Si", 0.8333, 0.5, 0.4096], ["Si", 0.0, 0.8333, 0.4096], ["Si", 0.0, 0.3333, 0.4096], ["C", 1.0, 0.5, 0.3968], ["C", 0.1667, 0.8333, 0.3968], ["C", 0.0, 0.0, 0.3968], ["C", 0.1667, 0.3333, 0.3968], ["C", 0.3333, 0.6667, 0.3968], ["C", 0.3333, 0.1667, 0.3968], ["C", 0.5, 0.5, 0.3968], ["C", 0.6667, 0.8333, 0.3968], ["C", 0.5, 1.0, 0.3968], ["C", 0.6667, 0.3333, 0.3968], ["C", 0.8333, 0.6667, 0.3968], ["C", 0.8333, 0.1667, 0.3968], ["Si", 1.0, 0.5, 0.3577], ["Si", 0.1667, 0.8333, 0.3577], ["Si", 0.0, 0.0, 0.3577], ["Si", 0.1667, 0.3333, 0.3577], ["Si", 0.3333, 0.6667, 0.3577], ["Si", 0.3333, 0.1667, 0.3577], ["Si", 0.5, 0.5, 0.3577], ["Si", 0.6667, 0.8333, 0.3577], ["Si", 0.5, 1.0, 0.3577], ["Si", 0.6667, 0.3333, 0.3577], ["Si", 0.8333, 0.6667, 0.3577], ["Si", 0.8333, 0.1667, 0.3577], ["C", 0.1667, 0.6667, 0.3447], ["C", 0.3333, 0.0, 0.3447], ["C", 0.1667, 0.1667, 0.3447], ["C", 0.3333, 0.5, 0.3447], ["C", 0.5, 0.8333, 0.3447], ["C", 0.5, 0.3333, 0.3447], ["C", 0.6667, 0.6667, 0.3447], ["C", 0.8333, 0.0, 0.3447], ["C", 0.6667, 0.1667, 0.3447], ["C", 0.8333, 0.5, 0.3447], ["C", 0.0, 0.8333, 0.3447], ["C", 0.0, 0.3333, 0.3447], ["H", 0.1667, 0.6667, 0.3226], ["H", 0.3333, 0.0, 0.3226], ["H", 0.1667, 0.1667, 0.3226], ["H", 0.3333, 0.5, 0.3226], ["H", 0.5, 0.8333, 0.3226], ["H", 0.5, 0.3333, 0.3226], ["H", 0.6667, 0.6667, 0.3226], ["H", 0.8333, 0.0, 0.3226], ["H", 0.6667, 0.1667, 0.3226], ["H", 0.8333, 0.5, 0.3226], ["H", 0.0, 0.8333, 0.3226], ["H", 0.0, 0.3333, 0.3226], ["Si", 0.9987, 0.5098, 0.9976], ["Si", 0.1741, 0.8447, 0.9993], ["Si", 0.996, 0.006, 0.9999], ["Si", 0.1625, 0.3389, 0.9997], ["Si", 0.3366, 0.6705, 0.9991], ["Si", 0.3349, 0.1735, 0.9996], ["Si", 0.5004, 0.5015, 0.002], ["Si", 0.6663, 0.8363, 0.0023], ["Si", 0.5041, 0.0073, 0.9996], ["Si", 0.6685, 0.3313, 0.9982], ["Si", 0.8312, 0.6736, 0.9994], ["Si", 0.8336, 0.1728, 0.0018], ["C", 0.1691, 0.6725, 0.0111], ["C", 0.3373, 0.0079, 0.0129], ["C", 0.1663, 0.172, 0.0123], ["C", 0.3319, 0.5028, 0.0132], ["C", 0.4986, 0.8371, 0.0131], ["C", 0.5029, 0.3354, 0.0126], ["C", 0.6668, 0.6696, 0.0145], ["C", 0.832, 0.004, 0.0141], ["C", 0.667, 0.1696, 0.0142], ["C", 0.832, 0.5048, 0.0115], ["C", 0.0024, 0.8392, 0.0119], ["C", 0.9996, 0.3428, 0.0129], ["Si", 0.167, 0.6673, 0.0511], ["Si", 0.3342, 0.0015, 0.0517], ["Si", 0.1668, 0.1677, 0.0515], ["Si", 0.3326, 0.5004, 0.0519], ["Si", 0.4993, 0.834, 0.0519], ["Si", 0.5009, 0.3332, 0.0517], ["Si", 0.6671, 0.6669, 0.0526], ["Si", 0.8332, 0.0006, 0.0525], ["Si", 0.6664, 0.1671, 0.0522], ["Si", 0.833, 0.5004, 0.051], ["Si", 0.0006, 0.8343, 0.0513], ["Si", 0.0, 0.3358, 0.0518], ["C", 0.1667, 0.5, 0.0648], ["C", 0.3333, 0.8333, 0.0648], ["C", 0.1667, 1.0, 0.0648], ["C", 0.3333, 0.3333, 0.0648], ["C", 0.5, 0.6667, 0.0648], ["C", 0.5, 0.1667, 0.0648], ["C", 0.6667, 0.5, 0.0648], ["C", 0.8333, 0.8333, 0.0648], ["C", 0.6667, 1.0, 0.0648], ["C", 0.8333, 0.3333, 0.0648], ["C", 0.0, 0.6667, 0.0648], ["C", 0.0, 0.1667, 0.0648], ["Si", 0.1667, 0.5, 0.1039], ["Si", 0.3333, 0.8333, 0.1039], ["Si", 0.1667, 1.0, 0.1039], ["Si", 0.3333, 0.3333, 0.1039], ["Si", 0.5, 0.6667, 0.1039], ["Si", 0.5, 0.1667, 0.1039], ["Si", 0.6667, 0.5, 0.1039], ["Si", 0.8333, 0.8333, 0.1039], ["Si", 0.6667, 1.0, 0.1039], ["Si", 0.8333, 0.3333, 0.1039], ["Si", 0.0, 0.6667, 0.1039], ["Si", 0.0, 0.1667, 0.1039], ["C", 0.1667, 0.6667, 0.1169], ["C", 0.3333, 0.0, 0.1169], ["C", 0.1667, 0.1667, 0.1169], ["C", 0.3333, 0.5, 0.1169], ["C", 0.5, 0.8333, 0.1169], ["C", 0.5, 0.3333, 0.1169], ["C", 0.6667, 0.6667, 0.1169], ["C", 0.8333, 0.0, 0.1169], ["C", 0.6667, 0.1667, 0.1169], ["C", 0.8333, 0.5, 0.1169], ["C", 0.0, 0.8333, 0.1169], ["C", 0.0, 0.3333, 0.1169], ["Si", 0.1667, 0.6667, 0.1559], ["Si", 0.3333, 0.0, 0.1559], ["Si", 0.1667, 0.1667, 0.1559], ["Si", 0.3333, 0.5, 0.1559], ["Si", 0.5, 0.8333, 0.1559], ["Si", 0.5, 0.3333, 0.1559], ["Si", 0.6667, 0.6667, 0.1559], ["Si", 0.8333, 0.0, 0.1559], ["Si", 0.6667, 0.1667, 0.1559], ["Si", 0.8333, 0.5, 0.1559], ["Si", 0.0, 0.8333, 0.1559], ["Si", 0.0, 0.3333, 0.1559], ["C", 1.0, 0.5, 0.1688], ["C", 0.1667, 0.8333, 0.1688], ["C", 0.0, 0.0, 0.1688], ["C", 0.1667, 0.3333, 0.1688], ["C", 0.3333, 0.6667, 0.1688], ["C", 0.3333, 0.1667, 0.1688], ["C", 0.5, 0.5, 0.1688], ["C", 0.6667, 0.8333, 0.1688], ["C", 0.5, 1.0, 0.1688], ["C", 0.6667, 0.3333, 0.1688], ["C", 0.8333, 0.6667, 0.1688], ["C", 0.8333, 0.1667, 0.1688], ["Si", 1.0, 0.5, 0.2078], ["Si", 0.1667, 0.8333, 0.2078], ["Si", 0.0, 0.0, 0.2078], ["Si", 0.1667, 0.3333, 0.2078], ["Si", 0.3333, 0.6667, 0.2078], ["Si", 0.3333, 0.1667, 0.2078], ["Si", 0.5, 0.5, 0.2078], ["Si", 0.6667, 0.8333, 0.2078], ["Si", 0.5, 1.0, 0.2078], ["Si", 0.6667, 0.3333, 0.2078], ["Si", 0.8333, 0.6667, 0.2078], ["Si", 0.8333, 0.1667, 0.2078], ["C", 0.1667, 0.6667, 0.2209], ["C", 0.3333, 0.0, 0.2209], ["C", 0.1667, 0.1667, 0.2209], ["C", 0.3333, 0.5, 0.2209], ["C", 0.5, 0.8333, 0.2209], ["C", 0.5, 0.3333, 0.2209], ["C", 0.6667, 0.6667, 0.2209], ["C", 0.8333, 0.0, 0.2209], ["C", 0.6667, 0.1667, 0.2209], ["C", 0.8333, 0.5, 0.2209], ["C", 0.0, 0.8333, 0.2209], ["C", 0.0, 0.3333, 0.2209], ["H", 0.1667, 0.6667, 0.2429], ["H", 0.3333, 0.0, 0.2429], ["H", 0.1667, 0.1667, 0.2429], ["H", 0.3333, 0.5, 0.2429], ["H", 0.5, 0.8333, 0.2429], ["H", 0.5, 0.3333, 0.2429], ["H", 0.6667, 0.6667, 0.2429], ["H", 0.8333, 0.0, 0.2429], ["H", 0.6667, 0.1667, 0.2429], ["H", 0.8333, 0.5, 0.2429], ["H", 0.0, 0.8333, 0.2429], ["H", 0.0, 0.3333, 0.2429], ["Ge", 0.7506, 0.5047, 0.6228], ["O", 0.6908, 0.2099, 0.7077], ["Ge", 0.2307, 0.9215, 0.9318], ["O", 0.5014, 0.7937, 0.7312], ["O", 0.0528, 0.5717, 0.7747], ["O", 0.1249, 0.5344, 0.8543], ["O", 0.9348, 0.0606, 0.8276], ["O", 0.8213, 0.3548, 0.8631], ["O", 0.7098, 0.0146, 0.9294], ["O", 0.8314, 0.0938, 0.8783], ["O", 0.0412, 0.9698, 0.8718], ["O", 0.3581, 0.474, 0.6483], ["B", 0.9427, 0.5746, 0.7899], ["O", 0.6478, 0.883, 0.7798], ["O", 0.6422, 0.1578, 0.6447], ["Ge", 0.4072, 0.0784, 0.8764], ["Ge", 0.6335, 0.1913, 0.7418], ["B", 0.365, 0.5945, 0.8348], ["O", 0.051, 0.3532, 0.6471], ["Ge", 0.5119, 0.6638, 0.9533], ["O", 0.3387, 0.6989, 0.6], ["O", 0.334, 0.0789, 0.793], ["O", 0.2907, 0.9253, 0.8525], ["O", 0.1344, 0.2637, 0.8682], ["O", 0.7988, 0.0327, 0.7287], ["B", 0.2749, 0.1864, 0.9417], ["O", 0.8376, 0.1542, 0.5989], ["Ge", 0.6809, 0.8644, 0.7444], ["O", 0.0847, 0.2081, 0.7149], ["O", 0.6737, 0.3065, 0.9653], ["O", 0.3982, 0.5014, 0.8488], ["O", 0.954, 0.3529, 0.7373], ["Ge", 0.7774, 0.7075, 0.9318], ["Ge", 0.1771, 0.9049, 0.7925], ["O", 0.2726, 0.3069, 0.9328], ["O", 0.0107, 0.137, 0.7708], ["Ge", 0.9092, 0.725, 0.7507], ["O", 0.1894, 0.1762, 0.6528], ["O", 0.0005, 0.5293, 0.9638], ["O", 0.0542, 0.8773, 0.8187], ["Ge", 0.2353, 0.193, 0.7208], ["O", 0.2313, 0.2495, 0.8155], ["O", 0.2558, 0.7987, 0.8025], ["O", 0.3617, 0.1538, 0.5992], ["Ge", 0.8769, 0.0322, 0.9388], ["O", 0.3259, 0.8631, 0.7146], ["O", 0.4856, 0.2689, 0.6438], ["Ge", 0.6772, 0.1497, 0.9473], ["O", 0.2128, 0.0193, 0.7143], ["O", 0.277, 0.5532, 0.8116], ["O", 0.6654, 0.5678, 0.6452], ["Ge", 0.4847, 0.1245, 0.6222], ["O", 0.1403, 0.3439, 0.9666], ["B", 0.6243, 0.9949, 0.7861], ["O", 0.6598, 0.8211, 0.9687], ["O", 0.9807, 0.0173, 0.967], ["Ge", 0.3557, 0.2086, 0.6684], ["O", 0.3594, 0.9545, 0.6399], ["Ge", 0.9791, 0.5871, 0.9313], ["Ge", 0.0591, 0.5474, 0.7387], ["Ge", 0.0944, 0.5031, 0.8185], ["O", 0.595, 0.6586, 0.9227], ["O", 0.4178, 0.0831, 0.6873], ["O", 0.5005, 0.5086, 0.9685], ["O", 0.3382, 0.1801, 0.9659], ["Ge", 0.3974, 0.8664, 0.827], ["O", 0.1825, 0.3288, 0.6005], ["Ge", 0.9788, 0.0935, 0.8629], ["O", 0.3058, 0.263, 0.7538], ["O", 0.0081, 0.494, 0.5984], ["O", 0.6682, 0.3469, 0.6003], ["O", 0.68, 0.8412, 0.5975], ["Ge", 0.2722, 0.7944, 0.621], ["O", 0.8206, 0.5817, 0.9184], ["Ge", 0.5243, 0.5928, 0.6333], ["O", 0.9588, 0.63, 0.7264], ["Ge", 0.4145, 0.1983, 0.7659], ["O", 0.0178, 0.2013, 0.9262], ["O", 0.8461, 0.6106, 0.7798], ["O", 0.199, 0.0645, 0.9262], ["O", 0.4305, 0.7396, 0.8433], ["O", 0.9745, 0.6801, 0.8671], ["O", 0.8766, 0.8855, 0.9205], ["B", 0.1391, 0.2854, 0.9413], ["O", 0.5089, 0.5272, 0.5993], ["B", 0.3382, 0.0012, 0.7135], ["O", 0.8348, 0.6511, 0.5993], ["O", 0.6834, 0.1148, 0.7684], ["B", 0.6459, 0.8879, 0.6577], ["O", 0.5505, 0.9978, 0.8092], ["O", 0.9821, 1.0, 0.6001], ["O", 0.0033, 0.4797, 0.9071], ["Ge", 0.9586, 0.1882, 0.7401], ["O", 0.5196, 0.0177, 0.5975], ["O", 0.1986, 0.8623, 0.9661], ["Ge", 0.9765, 0.5154, 0.873], ["O", 0.3848, 0.9971, 0.9091], ["O", 0.5695, 0.0938, 0.865], ["B", 0.3604, 0.7657, 0.7255], ["Ge", 0.5941, 0.0994, 0.6782], ["O", 0.8627, 0.479, 0.6455], ["O", 0.5157, 0.0178, 0.9658], ["Ge", 0.1959, 0.329, 0.6365], ["Ge", 0.0517, 0.1976, 0.805], ["O", 0.1636, 0.8268, 0.598], ["O", 0.997, 0.3257, 0.8069], ["O", 0.4342, 0.0849, 0.7389], ["O", 0.9556, 0.5516, 0.8169], ["O", 0.3574, 0.67, 0.9646], ["Ge", 0.2936, 0.3096, 0.8499], ["O", 0.7729, 0.7633, 0.7404], ["O", 0.5999, 0.9383, 0.6794], ["O", 0.5486, 0.7549, 0.6473], ["O", 0.1137, 0.7561, 0.9174], ["O", 0.8317, 0.174, 0.9683], ["Ge", 0.0768, 0.8507, 0.8534], ["Ge", 0.8247, 0.9954, 0.613], ["O", 0.3741, 0.3085, 0.6981], ["O", 0.6032, 0.3162, 0.7618], ["O", 0.1668, 0.6602, 0.645], ["O", 0.0797, 0.8743, 0.762], ["O", 0.2441, 0.624, 0.7304], ["Ge", 0.0245, 0.4923, 0.6344], ["Ge", 0.7399, 0.1932, 0.8828], ["O", 0.7865, 0.9739, 0.6479], ["O", 0.3841, 0.2241, 0.8653], ["O", 0.6949, 0.2383, 0.9147], ["O", 0.8286, 0.6878, 0.966]]}, "structure_after_r2scan": {"lattice_angstrom": [[9.228, 5.328, 0.0], [-9.228, 5.328, 0.0], [0.0, 0.0, 48.457]], "sites_fractional": [["Si", 0.0007, 0.4966, 0.5649], ["Si", 0.1648, 0.8294, 0.5648], ["Si", 0.9979, 0.9977, 0.566], ["Si", 0.1683, 0.3321, 0.5653], ["Si", 0.3329, 0.6705, 0.5656], ["Si", 0.3393, 0.1608, 0.5679], ["Si", 0.4983, 0.5012, 0.5651], ["Si", 0.6653, 0.83, 0.5632], ["Si", 0.5025, 0.0012, 0.565], ["Si", 0.6676, 0.3351, 0.5658], ["Si", 0.8325, 0.6624, 0.5657], ["Si", 0.833, 0.1628, 0.5655], ["C", 0.1652, 0.6638, 0.552], ["C", 0.3333, 0.9963, 0.5523], ["C", 0.1697, 0.164, 0.5546], ["C", 0.3325, 0.5017, 0.5529], ["C", 0.5001, 0.8333, 0.5521], ["C", 0.4995, 0.3332, 0.5535], ["C", 0.6667, 0.6637, 0.5521], ["C", 0.8333, 0.9984, 0.5516], ["C", 0.669, 0.1691, 0.553], ["C", 0.8345, 0.4984, 0.5525], ["C", 0.9982, 0.8317, 0.5533], ["C", 0.0003, 0.3296, 0.5528], ["Si", 0.1665, 0.666, 0.5134], ["Si", 0.3333, 0.9995, 0.5137], ["Si", 0.1676, 0.1658, 0.5144], ["Si", 0.333, 0.5006, 0.5137], ["Si", 0.4995, 0.8333, 0.5134], ["Si", 0.4996, 0.333, 0.5141], ["Si", 0.6668, 0.6658, 0.5133], ["Si", 0.8335, 1.0, 0.5132], ["Si", 0.6673, 0.1675, 0.5138], ["Si", 0.8333, 0.4996, 0.5136], ["Si", 0.9994, 0.833, 0.5139], ["Si", 0.9997, 0.3324, 0.5137], ["C", 0.1667, 0.5, 0.5007], ["C", 0.3333, 0.8333, 0.5007], ["C", 0.1667, 1.0, 0.5007], ["C", 0.3333, 0.3333, 0.5007], ["C", 0.5, 0.6667, 0.5007], ["C", 0.5, 0.1667, 0.5007], ["C", 0.6667, 0.5, 0.5007], ["C", 0.8333, 0.8333, 0.5007], ["C", 0.6667, 1.0, 0.5007], ["C", 0.8333, 0.3333, 0.5007], ["C", 0.0, 0.6667, 0.5007], ["C", 0.0, 0.1667, 0.5007], ["Si", 0.1667, 0.5, 0.4616], ["Si", 0.3333, 0.8333, 0.4616], ["Si", 0.1667, 1.0, 0.4616], ["Si", 0.3333, 0.3333, 0.4616], ["Si", 0.5, 0.6667, 0.4616], ["Si", 0.5, 0.1667, 0.4616], ["Si", 0.6667, 0.5, 0.4616], ["Si", 0.8333, 0.8333, 0.4616], ["Si", 0.6667, 1.0, 0.4616], ["Si", 0.8333, 0.3333, 0.4616], ["Si", 0.0, 0.6667, 0.4616], ["Si", 0.0, 0.1667, 0.4616], ["C", 0.1667, 0.6667, 0.4486], ["C", 0.3333, 0.0, 0.4486], ["C", 0.1667, 0.1667, 0.4486], ["C", 0.3333, 0.5, 0.4486], ["C", 0.5, 0.8333, 0.4486], ["C", 0.5, 0.3333, 0.4486], ["C", 0.6667, 0.6667, 0.4486], ["C", 0.8333, 0.0, 0.4486], ["C", 0.6667, 0.1667, 0.4486], ["C", 0.8333, 0.5, 0.4486], ["C", 0.0, 0.8333, 0.4486], ["C", 0.0, 0.3333, 0.4486], ["Si", 0.1667, 0.6667, 0.4096], ["Si", 0.3333, 0.0, 0.4096], ["Si", 0.1667, 0.1667, 0.4096], ["Si", 0.3333, 0.5, 0.4096], ["Si", 0.5, 0.8333, 0.4096], ["Si", 0.5, 0.3333, 0.4096], ["Si", 0.6667, 0.6667, 0.4096], ["Si", 0.8333, 0.0, 0.4096], ["Si", 0.6667, 0.1667, 0.4096], ["Si", 0.8333, 0.5, 0.4096], ["Si", 0.0, 0.8333, 0.4096], ["Si", 0.0, 0.3333, 0.4096], ["C", 1.0, 0.5, 0.3968], ["C", 0.1667, 0.8333, 0.3968], ["C", 0.0, 0.0, 0.3968], ["C", 0.1667, 0.3333, 0.3968], ["C", 0.3333, 0.6667, 0.3968], ["C", 0.3333, 0.1667, 0.3968], ["C", 0.5, 0.5, 0.3968], ["C", 0.6667, 0.8333, 0.3968], ["C", 0.5, 1.0, 0.3968], ["C", 0.6667, 0.3333, 0.3968], ["C", 0.8333, 0.6667, 0.3968], ["C", 0.8333, 0.1667, 0.3968], ["Si", 1.0, 0.5, 0.3577], ["Si", 0.1667, 0.8333, 0.3577], ["Si", 0.0, 0.0, 0.3577], ["Si", 0.1667, 0.3333, 0.3577], ["Si", 0.3333, 0.6667, 0.3577], ["Si", 0.3333, 0.1667, 0.3577], ["Si", 0.5, 0.5, 0.3577], ["Si", 0.6667, 0.8333, 0.3577], ["Si", 0.5, 1.0, 0.3577], ["Si", 0.6667, 0.3333, 0.3577], ["Si", 0.8333, 0.6667, 0.3577], ["Si", 0.8333, 0.1667, 0.3577], ["C", 0.1667, 0.6667, 0.3447], ["C", 0.3333, 0.0, 0.3447], ["C", 0.1667, 0.1667, 0.3447], ["C", 0.3333, 0.5, 0.3447], ["C", 0.5, 0.8333, 0.3447], ["C", 0.5, 0.3333, 0.3447], ["C", 0.6667, 0.6667, 0.3447], ["C", 0.8333, 0.0, 0.3447], ["C", 0.6667, 0.1667, 0.3447], ["C", 0.8333, 0.5, 0.3447], ["C", 0.0, 0.8333, 0.3447], ["C", 0.0, 0.3333, 0.3447], ["H", 0.1667, 0.6667, 0.3226], ["H", 0.3333, 0.0, 0.3226], ["H", 0.1667, 0.1667, 0.3226], ["H", 0.3333, 0.5, 0.3226], ["H", 0.5, 0.8333, 0.3226], ["H", 0.5, 0.3333, 0.3226], ["H", 0.6667, 0.6667, 0.3226], ["H", 0.8333, 0.0, 0.3226], ["H", 0.6667, 0.1667, 0.3226], ["H", 0.8333, 0.5, 0.3226], ["H", 0.0, 0.8333, 0.3226], ["H", 0.0, 0.3333, 0.3226], ["Si", 0.9971, 0.506, 0.9987], ["Si", 0.1715, 0.8391, 0.9997], ["Si", 0.9963, 0.0025, 0.0004], ["Si", 0.1621, 0.3351, 0.9995], ["Si", 0.3353, 0.6675, 0.9993], ["Si", 0.3334, 0.169, 0.9998], ["Si", 0.4993, 0.4994, 0.0018], ["Si", 0.666, 0.8346, 0.0021], ["Si", 0.5018, 0.0032, 0.9998], ["Si", 0.6683, 0.3303, 0.9989], ["Si", 0.8302, 0.6703, 0.9998], ["Si", 0.8314, 0.1671, 0.0012], ["C", 0.1681, 0.6688, 0.0116], ["C", 0.3355, 0.0038, 0.0129], ["C", 0.166, 0.1692, 0.0123], ["C", 0.3305, 0.4996, 0.013], ["C", 0.4982, 0.8347, 0.013], ["C", 0.5016, 0.3331, 0.0124], ["C", 0.6656, 0.6679, 0.0142], ["C", 0.8318, 0.0012, 0.014], ["C", 0.6665, 0.1668, 0.0139], ["C", 0.8309, 0.5024, 0.0121], ["C", 0.0013, 0.8359, 0.012], ["C", 0.9976, 0.3377, 0.0123], ["Si", 0.1671, 0.6667, 0.0513], ["Si", 0.3339, 0.0007, 0.0518], ["Si", 0.1667, 0.1672, 0.0516], ["Si", 0.3322, 0.4998, 0.0519], ["Si", 0.4992, 0.8335, 0.052], ["Si", 0.5006, 0.3329, 0.0517], ["Si", 0.6668, 0.6667, 0.0525], ["Si", 0.8328, 0.0001, 0.0524], ["Si", 0.6664, 0.1666, 0.0522], ["Si", 0.8326, 0.5001, 0.0514], ["Si", 0.0004, 0.8337, 0.0515], ["Si", 0.9994, 0.3345, 0.0516], ["C", 0.1667, 0.5, 0.0648], ["C", 0.3333, 0.8333, 0.0648], ["C", 0.1667, 1.0, 0.0648], ["C", 0.3333, 0.3333, 0.0648], ["C", 0.5, 0.6667, 0.0648], ["C", 0.5, 0.1667, 0.0648], ["C", 0.6667, 0.5, 0.0648], ["C", 0.8333, 0.8333, 0.0648], ["C", 0.6667, 1.0, 0.0648], ["C", 0.8333, 0.3333, 0.0648], ["C", 0.0, 0.6667, 0.0648], ["C", 0.0, 0.1667, 0.0648], ["Si", 0.1667, 0.5, 0.1039], ["Si", 0.3333, 0.8333, 0.1039], ["Si", 0.1667, 1.0, 0.1039], ["Si", 0.3333, 0.3333, 0.1039], ["Si", 0.5, 0.6667, 0.1039], ["Si", 0.5, 0.1667, 0.1039], ["Si", 0.6667, 0.5, 0.1039], ["Si", 0.8333, 0.8333, 0.1039], ["Si", 0.6667, 1.0, 0.1039], ["Si", 0.8333, 0.3333, 0.1039], ["Si", 0.0, 0.6667, 0.1039], ["Si", 0.0, 0.1667, 0.1039], ["C", 0.1667, 0.6667, 0.1169], ["C", 0.3333, 0.0, 0.1169], ["C", 0.1667, 0.1667, 0.1169], ["C", 0.3333, 0.5, 0.1169], ["C", 0.5, 0.8333, 0.1169], ["C", 0.5, 0.3333, 0.1169], ["C", 0.6667, 0.6667, 0.1169], ["C", 0.8333, 0.0, 0.1169], ["C", 0.6667, 0.1667, 0.1169], ["C", 0.8333, 0.5, 0.1169], ["C", 0.0, 0.8333, 0.1169], ["C", 0.0, 0.3333, 0.1169], ["Si", 0.1667, 0.6667, 0.1559], ["Si", 0.3333, 0.0, 0.1559], ["Si", 0.1667, 0.1667, 0.1559], ["Si", 0.3333, 0.5, 0.1559], ["Si", 0.5, 0.8333, 0.1559], ["Si", 0.5, 0.3333, 0.1559], ["Si", 0.6667, 0.6667, 0.1559], ["Si", 0.8333, 0.0, 0.1559], ["Si", 0.6667, 0.1667, 0.1559], ["Si", 0.8333, 0.5, 0.1559], ["Si", 0.0, 0.8333, 0.1559], ["Si", 0.0, 0.3333, 0.1559], ["C", 1.0, 0.5, 0.1688], ["C", 0.1667, 0.8333, 0.1688], ["C", 0.0, 0.0, 0.1688], ["C", 0.1667, 0.3333, 0.1688], ["C", 0.3333, 0.6667, 0.1688], ["C", 0.3333, 0.1667, 0.1688], ["C", 0.5, 0.5, 0.1688], ["C", 0.6667, 0.8333, 0.1688], ["C", 0.5, 1.0, 0.1688], ["C", 0.6667, 0.3333, 0.1688], ["C", 0.8333, 0.6667, 0.1688], ["C", 0.8333, 0.1667, 0.1688], ["Si", 1.0, 0.5, 0.2078], ["Si", 0.1667, 0.8333, 0.2078], ["Si", 0.0, 0.0, 0.2078], ["Si", 0.1667, 0.3333, 0.2078], ["Si", 0.3333, 0.6667, 0.2078], ["Si", 0.3333, 0.1667, 0.2078], ["Si", 0.5, 0.5, 0.2078], ["Si", 0.6667, 0.8333, 0.2078], ["Si", 0.5, 1.0, 0.2078], ["Si", 0.6667, 0.3333, 0.2078], ["Si", 0.8333, 0.6667, 0.2078], ["Si", 0.8333, 0.1667, 0.2078], ["C", 0.1667, 0.6667, 0.2209], ["C", 0.3333, 0.0, 0.2209], ["C", 0.1667, 0.1667, 0.2209], ["C", 0.3333, 0.5, 0.2209], ["C", 0.5, 0.8333, 0.2209], ["C", 0.5, 0.3333, 0.2209], ["C", 0.6667, 0.6667, 0.2209], ["C", 0.8333, 0.0, 0.2209], ["C", 0.6667, 0.1667, 0.2209], ["C", 0.8333, 0.5, 0.2209], ["C", 0.0, 0.8333, 0.2209], ["C", 0.0, 0.3333, 0.2209], ["H", 0.1667, 0.6667, 0.2429], ["H", 0.3333, 0.0, 0.2429], ["H", 0.1667, 0.1667, 0.2429], ["H", 0.3333, 0.5, 0.2429], ["H", 0.5, 0.8333, 0.2429], ["H", 0.5, 0.3333, 0.2429], ["H", 0.6667, 0.6667, 0.2429], ["H", 0.8333, 0.0, 0.2429], ["H", 0.6667, 0.1667, 0.2429], ["H", 0.8333, 0.5, 0.2429], ["H", 0.0, 0.8333, 0.2429], ["H", 0.0, 0.3333, 0.2429], ["Ge", 0.746, 0.4971, 0.622], ["O", 0.6839, 0.1506, 0.7125], ["Ge", 0.2155, 0.8942, 0.9319], ["O", 0.4775, 0.6907, 0.732], ["O", 0.0284, 0.472, 0.7771], ["O", 0.1099, 0.4488, 0.8591], ["O", 0.9281, 0.9631, 0.8283], ["O", 0.8236, 0.2613, 0.8691], ["O", 0.7197, 0.0176, 0.9249], ["O", 0.8134, 0.0022, 0.8772], ["O", 0.0324, 0.8857, 0.8737], ["O", 0.3467, 0.4202, 0.6482], ["B", 0.9215, 0.476, 0.7928], ["O", 0.615, 0.7946, 0.7814], ["O", 0.6245, 0.118, 0.6487], ["Ge", 0.4021, 0.0057, 0.8766], ["Ge", 0.6133, 0.1081, 0.7456], ["B", 0.3461, 0.5089, 0.8365], ["O", 0.0319, 0.3429, 0.6475], ["Ge", 0.511, 0.6633, 0.9532], ["O", 0.333, 0.6871, 0.5997], ["O", 0.2954, 0.9906, 0.7945], ["O", 0.2806, 0.8427, 0.8537], ["O", 0.1202, 0.1752, 0.8682], ["O", 0.7708, 0.9363, 0.7313], ["B", 0.2767, 0.1716, 0.9415], ["O", 0.833, 0.1442, 0.5997], ["Ge", 0.6528, 0.7683, 0.7468], ["O", 0.0494, 0.0908, 0.7147], ["O", 0.6774, 0.3088, 0.9656], ["O", 0.3836, 0.4185, 0.8501], ["O", 0.9438, 0.2586, 0.7389], ["Ge", 0.7721, 0.695, 0.9322], ["Ge", 0.1519, 0.8104, 0.7937], ["O", 0.2711, 0.291, 0.9328], ["O", 0.9935, 0.0467, 0.7721], ["Ge", 0.8798, 0.6235, 0.7537], ["O", 0.1559, 0.1561, 0.6473], ["O", 0.9959, 0.5237, 0.9651], ["O", 0.0326, 0.7758, 0.8208], ["Ge", 0.2123, 0.0937, 0.7184], ["O", 0.2195, 0.1738, 0.8153], ["O", 0.2397, 0.7122, 0.8025], ["O", 0.3619, 0.1493, 0.6008], ["Ge", 0.8791, 0.023, 0.9394], ["O", 0.3007, 0.7642, 0.718], ["O", 0.4784, 0.2388, 0.6481], ["Ge", 0.6664, 0.1512, 0.9479], ["O", 0.1977, 0.9238, 0.7173], ["O", 0.2491, 0.4616, 0.8147], ["O", 0.6481, 0.5408, 0.6454], ["Ge", 0.4729, 0.0993, 0.6255], ["O", 0.1401, 0.335, 0.9662], ["B", 0.6043, 0.9143, 0.788], ["O", 0.6608, 0.8242, 0.9679], ["O", 0.9836, 0.0125, 0.9673], ["Ge", 0.3337, 0.2425, 0.6612], ["O", 0.3417, 0.9315, 0.6407], ["Ge", 0.9592, 0.5633, 0.9323], ["Ge", 0.0362, 0.4508, 0.7413], ["Ge", 0.068, 0.4008, 0.824], ["O", 0.5938, 0.6585, 0.9226], ["O", 0.4095, 0.9963, 0.6933], ["O", 0.5013, 0.5089, 0.9683], ["O", 0.3366, 0.1679, 0.9661], ["Ge", 0.3767, 0.7808, 0.8279], ["O", 0.1773, 0.3441, 0.599], ["Ge", 0.9628, 0.0037, 0.864], ["O", 0.2876, 0.1727, 0.7508], ["O", 0.9956, 0.4862, 0.5984], ["O", 0.668, 0.3412, 0.6004], ["O", 0.6704, 0.8302, 0.597], ["Ge", 0.2633, 0.7787, 0.6204], ["O", 0.8007, 0.5576, 0.9195], ["Ge", 0.5128, 0.5689, 0.6325], ["O", 0.9286, 0.5272, 0.7294], ["Ge", 0.3831, 0.1022, 0.7667], ["O", 0.0179, 0.1894, 0.9261], ["O", 0.8237, 0.5123, 0.7832], ["O", 0.2092, 0.0514, 0.9252], ["O", 0.4143, 0.6559, 0.8435], ["O", 0.9591, 0.5928, 0.8686], ["O", 0.8796, 0.8742, 0.9218], ["B", 0.1397, 0.2741, 0.9413], ["O", 0.4941, 0.5094, 0.5989], ["B", 0.3254, 0.9078, 0.7153], ["O", 0.8251, 0.6474, 0.5996], ["O", 0.6763, 0.0375, 0.7713], ["B", 0.6391, 0.8531, 0.658], ["O", 0.5283, 0.9183, 0.8106], ["O", 0.977, 0.9937, 0.6], ["O", 0.9862, 0.4395, 0.9134], ["Ge", 0.9371, 0.0893, 0.7411], ["O", 0.5132, 0.0074, 0.5985], ["O", 0.1929, 0.8478, 0.9664], ["Ge", 0.9618, 0.4321, 0.878], ["O", 0.3637, 0.9347, 0.9099], ["O", 0.5623, 0.0092, 0.8689], ["B", 0.3364, 0.6675, 0.7276], ["Ge", 0.5821, 0.0486, 0.6821], ["O", 0.8548, 0.4755, 0.6461], ["O", 0.5134, 0.0121, 0.9658], ["Ge", 0.1593, 0.3079, 0.6332], ["Ge", 0.0353, 0.106, 0.8062], ["O", 0.1546, 0.8139, 0.5982], ["O", 0.9719, 0.226, 0.8114], ["O", 0.4172, 0.9833, 0.744], ["O", 0.9346, 0.4532, 0.8198], ["O", 0.3565, 0.668, 0.9646], ["Ge", 0.2796, 0.2267, 0.8499], ["O", 0.7435, 0.6646, 0.7447], ["O", 0.6035, 0.8952, 0.6815], ["O", 0.5293, 0.7239, 0.6468], ["O", 0.0873, 0.7313, 0.9179], ["O", 0.8183, 0.1522, 0.967], ["Ge", 0.0633, 0.7636, 0.8556], ["Ge", 0.8154, 0.9805, 0.6126], ["O", 0.3322, 0.2359, 0.6965], ["O", 0.5722, 0.2257, 0.7654], ["O", 0.1638, 0.6433, 0.6447], ["O", 0.0492, 0.774, 0.7639], ["O", 0.22, 0.525, 0.7326], ["Ge", 0.0121, 0.4858, 0.6341], ["Ge", 0.7238, 0.1024, 0.8901], ["O", 0.7768, 0.9388, 0.6471], ["O", 0.3783, 0.1454, 0.8628], ["O", 0.6559, 0.1974, 0.9135], ["O", 0.8264, 0.6805, 0.9663]]}, "definitions": "The barrier for holes is the channel's valence edge less the insulator's, and that for electrons is the insulator's conduction edge less the channel's. By our own rule, the glass's valence edge passes over one filled level for every 20 anions, which in oxides usually puts it 0.2 to 0.7 eV under the highest, and with nitrogen can put it further. Its conduction edge passes over up to as many empty levels that are spread over fewer than ten atoms.", "run_times": ["r²SCAN and HSE06 on the channel's crystal (8 atoms): 8 s on 16 vCPUs (Intel Xeon).", "melt, quench and vibrations of the glass with PET-MAD, 6 runs (116 atoms): 2,607 to 2,742 s each on 4 vCPUs (AMD EPYC).", "r²SCAN relaxation of the glass in the DFT code, 6 runs (116 atoms): 144 to 982 s each on 16 vCPUs (AMD EPYC, Intel Xeon).", "levels of the glass in the DFT code, once with HSE06 and twice with dielectric-dependent PBE0, 6 runs (116 atoms): 396 to 903 s each on 16 vCPUs (AMD EPYC, Intel Xeon).", "melt and quench of the insulator on the channel with PET-MAD, 10 runs (296 atoms): 1,348 to 2,479 s each on 16 vCPUs (AMD EPYC).", "r²SCAN relaxation of the stack in the DFT code, 10 runs (392 atoms): 309 to 595 s each on 16 vCPUs (AMD EPYC, Intel Xeon)."]}